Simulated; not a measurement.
{"formula": "Ba6IrIn2", "space_group": "P2_1/c", "property": "magnetic moments under pressure", "method": {"name": "r²SCAN, from cells of slightly less and more volume with the shape and atoms relaxed, at 0 K", "program": "dft", "known_error": "In our tests of r²SCAN on three strongly magnetic metals, the net moment's fall with pressure was within 12% of the measured one in two of them, but three times too small in YFe₂, and in 29 crystals whose d ln m/d ln V was 1 or more, another meta-GGA found no magnetic order in half, and typically differed by a factor of two in the rest."}, "notes": ["The values leave out spin–orbit coupling.", "The remaining notes are on the crystal's structure and ground state.", "r²SCAN can give a metal moments that are too large, or that the real one lacks, and can choose the wrong order."], "values": {"log_moment_slope_with_log_volume": 0.58, "hydrostatic_bulk_modulus_GPa": 14.8}, "structure": {"cell": {"a": 8.115, "b": 8.893, "c": 14.215, "beta": 124.69}, "sites": [["Ba", "4e", 0.1497, 0.0244, 0.2468], ["Ba", "4e", 0.225, 0.7023, 0.0517], ["Ba", "4e", 0.3564, 0.1757, 0.0494], ["Ir", "2a", 0, 0, 0], ["In", "4e", 0.2765, 0.0882, 0.7483]], "relaxed_in": "r²SCAN", "starting_structure": "a calculated one from the Alexandria database"}, "ground_state": {"method": "r²SCAN", "program": "dft", "energy_above_hull_meV_per_atom": 20, "magnetic_order": "ferromagnetic"}, "notes_on_the_results": {"notes": ["With 2% less and more volume (steps of 0.02 in ln V), and the shape and atoms relaxed, in the same magnetic order, the pressure changes by +0.30 and −0.29 GPa, which is a bulk modulus of 14.8 GPa. Each 1% of volume changes a by 0.27%, b by 0.50% and c by 0.23%, and the angles too.", "The integral of the spin density's size, which is 0.37 μB per atom, changes by −1.22% when squeezed and by +1.12% when stretched, so d ln m/d ln V is 0.58. The net moment changes by +0.007 and −0.013 μB per formula unit."]}, "run_times": {"this_property": ["r²SCAN relaxation in a fixed cell, 7 runs (18 atoms, 120 k-points, spin-polarised): from 54 s (1 step) to 14 min (4 steps) on 16 vCPUs, summing to 28 min."]}}